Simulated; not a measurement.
{"formula": "LaRhIrSi2", "space_group": "I-4m2", "property": "Mössbauer parameters", "of": {"nucleus": "193Ir"}, "method": {"name": "r²SCAN", "program": "dft", "known_error": "These runs use's own PAW data, which differ from the ground state's."}, "notes": ["Spin–orbit coupling is left out, which can move the gradients at and beside Ir. In our tests it moved some heavy elements' by next to nothing, and Bi's in Bi₂Se₃ by over half."], "values": {"sites": {"Ir": {"isomer_shift_mm_per_s": 0.07, "quadrupole_splitting_mm_per_s": -1.17, "Vzz_1e21_V_per_m2": -7.59, "asymmetry": 0, "Vzz_axis": "along c"}}}, "structure": {"cell": {"a": 4.121, "c": 10.39}, "sites": [["La", "2a", 0, 0, 0], ["Rh", "2c", 0, 0.5, 0.25], ["Ir", "2d", 0, 0.5, 0.75], ["Si", "4e", 0, 0, 0.3698]], "relaxed_in": "r²SCAN", "starting_structure": "a calculated one from the Alexandria database"}, "ground_state": {"method": "r²SCAN", "program": "dft", "energy_above_hull_meV_per_atom": 0, "magnetic_order": "none"}, "notes_on_the_results": {"notes": ["The parameters are for atoms at rest. Velocities are for the γ ray of 73 keV. The splitting has the sign of eQVzz, for the ground level's tabulated quadrupole moment Q of +751 mb (Stone, IAEA, INDC(NDS)-0833, 2021).", "By Löwdin's projections in the DFT code, Ir's d orbitals hold 8.05 electrons, and dxy + dx²−y² − (dxz + dyz)/2 − dz² is −0.12, with z along the axis of Vzz. These counts move charge from anions to cations, so they compare only between sites with like neighbours, and to about 0.03 electron. A positive imbalance makes Vzz more positive, but uneven p orbitals, which aren't counted, often outweigh it.", "The isomer shift is against Ir metal, from the density at the nucleus by a straight line that is fitted to the measured shifts of 7 sites. So few sites make the known error itself unsure, and five of them are complex ions, which we calculated in salts of our own choice."]}, "run_times": {"this_property": ["r²SCAN single point with electric field gradients (5 atoms, 4,608 k-points): 87 s on 4 vCPUs (Intel Xeon).", "r²SCAN single point with electric field gradients on a coarser k-mesh as a check (5 atoms, 2,048 k-points): 47 s on 4 vCPUs (Intel Xeon).", "r²SCAN single point (5 atoms, 972 k-points): 13 s on 4 vCPUs (AMD EPYC).", "Together these used 9.8 vCPU-minutes."]}}